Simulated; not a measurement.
{"formula": "ScAg2Si2", "space_group": "I4/mmm", "property": "Bader charges", "method": {"name": "r²SCAN, with Bader's analysis of the density", "program": "our DFT code", "known_error": "In our tests on over 100 crystals, our DFT code's and VASP's mean charges of an element differed by 0.01 e in the median, and by about 0.3 e at most, in perchlorates, where our DFT code's match a calculation with all the electrons."}, "notes": ["A Bader charge is not an oxidation state: in a salt it's usually smaller, and in an alloy it also counts how the atoms share the space.", "Our own script averages the atoms' charges, and gives any maximum of the density on a bond between two like atoms of a non-metal or metalloid to those atoms.", "Electrons between the atoms, as in an electride, count as an atom's unless the density has a maximum there."], "structure": {"cell": {"a": 4.003, "c": 10.865}, "sites": [["Sc", "2a", 0, 0, 0], ["Ag", "4d", 0, 0.5, 0.25], ["Si", "4e", 0, 0, 0.3971]], "relaxed_in": "r²SCAN", "starting_structure": "a calculated one from the Open Quantum Materials Database"}, "values": {"mean_charges_e": {"Sc": 1.6, "Ag": -0.33, "Si": -0.47}, "mean_basin_volumes_Å3": {"Sc": 12.5, "Ag": 18.4, "Si": 18.9}}, "ground_state": {"method": "r²SCAN", "program": "our DFT code", "energy_above_hull_meV_per_atom": 100, "magnetic_order": "none"}, "run_times": {"this_property": ["Our DFT code, r²SCAN single point with Bader charges (5 atoms, 972 k-points): 15 s on 4 vCPUs (Intel Xeon)."]}}